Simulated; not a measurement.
{"formula": "ZrRu", "space_group": "Pm-3m", "property": "relaxed structure and ground state", "method": {"name": "r²SCAN", "program": "VASP 6.6.1", "in_general": "The crystal is relaxed with density functional theory in VASP, a plane-wave PAW code, using r²SCAN, a meta-GGA functional, with spin. DFT starts from a learned potential's guess (PET-MAD or PET-OMat) where that lies near the starting structure, and from the starting structure too where the guess goes far. A few collinear magnetic orders are tried wherever a moment survives, and the relaxation keeps the starting symmetry unless such an order lowers it. All this is at 0 K, for perfectly ordered crystals, without zero-point energy, spin–orbit coupling, a Hubbard U or long-range dispersion forces. VASP gives the energies, forces and stresses, and our own optimiser moves the atoms and the cell, with the stress corrected for the finite cutoff."}, "values": {"volume_Å3_per_atom": 17.32, "density_g_per_cm3": 9.22, "formation_energy_eV_per_atom": -0.72, "cohesive_energy_eV_per_atom": 6.7, "band_gap_eV": 0.0, "magnetic_order": "none"}, "structure": {"cell": {"a": 3.26}, "sites": [["Zr", "1a", 0, 0, 0], ["Ru", "1b", 0.5, 0.5, 0.5]], "relaxed_in": "r²SCAN", "starting_structure": "a measured one from the Crystallography Open Database", "before_relaxation": {"space_group": "Pm-3m", "cell": {"a": 3.25}, "sites": [["Zr", "1a", 0, 0, 0], ["Ru", "1b", 0.5, 0.5, 0.5]]}}, "measured": ["Measured at an unlisted temperature: a = 3.250 Å (Zeitschrift für Metallkunde 54, 455, 1963; COD 1539013). The relaxed volume is 0.9% larger."], "notes_on_the_results": {"notes": ["Relaxed ZrRu: space group Pm-3m, 2 atoms in the primitive cell, 17.32 Å³ per atom, 9.22 g/cm³", "Neighbours: Zr has 8 Ru at 2.82 Å and 6 Zr at 3.26 Å. Ru has 8 Zr at 2.82 Å and 6 Ru at 3.26 Å.", "Formation energy: −0.720 eV per atom, from ω-Zr (space group P6/mmm, lower in r²SCAN than its usual form) and hcp Ru (space group P6_3/mmc).", "Cohesive energy: 6.70 eV per atom, from free atoms. The elements' own are Zr 5.68, Ru 6.29. These all leave out spin–orbit coupling, which usually lowers a free atom's energy more than a bound one's, and so would probably lower the crystal's cohesive energy by up to about 0.15 eV per atom.", "Magnetism: no moments. No lower state came from starting with parallel spins. The first, coarse run had moments, which died in the relaxation.", "Band gap (r²SCAN): none, so it is a metal. Its electrons could fill whole bands, but these overlap the next by at least 1.76 eV. The density of states at the Fermi level, averaged over about 0.1 eV, is 0.23 per eV per atom."]}, "run_times": {"this_calculation": ["VASP, r²SCAN single point, 3 runs (2 atoms, light settings): from 18 s (1,024 k-points) to 36 s (128 k-points, spin-polarised) on 4 vCPUs (AMD EPYC), summing to 88 s.", "The learned potential PET-OMat, finite-difference Hessian to precondition DFT's relaxation, 3 runs (2 atoms): 7 to 9 s each on 4 vCPUs (AMD EPYC), summing to 23 s.", "VASP, r²SCAN relaxation, 3 runs (2 atoms, 2 steps): from 64 s (1,372 k-points, spin-polarised) to 72 s (3,456 k-points) on 4 vCPUs, summing to 3.5 min.", "VASP, r²SCAN single point with band energies (2 atoms, 1,372 k-points, bands at 140 k-points): 34 s on 4 vCPUs (Intel Xeon).", "Together these used 24 vCPU-minutes."]}}